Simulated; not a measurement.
{"formula": "PbTiO3", "space_group": "P4mm", "property": "a dopant's or impurity's charge states, levels and formation energy", "of": {"defect": "interstitial Fe"}, "series": ["Guests between the atoms in PbTiO3 (P4mm)", "Fe between the atoms in different crystals"], "results": {"r²SCAN": {"method": {"name": "r²SCAN supercell at one k-point, searched from several starting structures in PBEsol, corrected for its size, and set against HSE06's band edges", "program": "VASP 6.6.1 for the supercells and the alignment of the band edges, and our DFT code for the host's permittivities, gap in HSE06 and competing phases, with our own scripts for the search, the relaxations and the size correction", "known_error": "As it's run here, against 10 measured levels of interstitials (all in Si or Ge), this method was 0.08 eV off on average, or 7% of the gap (18% at worst), where guessing mid-gap is 27% off. Any that it didn't find in the gap (2) count as at its edge. That passed our mark. The tests of the method as it's run here weren't blind: the calculation, and our rules for which values count, were refined after results on those cases had been seen, though nothing was fitted to them. Formation energies were checked only for 8 interstitial 3d metals in Si, and were 0.43 eV (16%) from measured ones on average, and mostly too low.", "formation_energies": "They are VASP's, and aren't shifted to our DFT code's, since no repeat in that code gave one. Only one of the host's elements is set by our DFT code's formation energy of the host. VASP's PAW files here are lighter, and on 247 binary compounds such files' formation energies differed from our DFT code's by 2% on average, but by up to 0.6 eV an ion in oxides."}, "values": {"stable_charges": null, "transition_levels": null, "formation_energy_with_fermi_level_at_valence_band_top_eV": null, "formation_energy_with_fermi_level_in_mid_gap_eV": null}}, "HSE06": {"method": {"name": "HSE06 supercell at one k-point, with the atoms relaxed from where r²SCAN left them after a search in PBEsol, and also from where the other hybrid did, and corrected for its size", "program": "Our DFT code, after the semilocal runs in VASP 6.6.1, with our own scripts for the search, the relaxations and the size correction", "known_error": "As it's run here, against 9 measured levels of interstitials (all in Si or Ge), this method was 0.13 eV off on average, or 12% of the gap (28% at worst), where guessing mid-gap is 26% off. Any that it didn't find in the gap (2) count as at its edge. That missed our pass mark, since it lacked over a fifth of the levels. It gave no value for 1 more. The tests of the method as it's run here weren't blind: the calculation, and our rules for which values count, were refined after results on those cases had been seen, though nothing was fitted to them."}, "values": {"stable_charges": null, "transition_levels": null}}, "DD-RSH-CAM": {"method": {"name": "DD-RSH-CAM supercell at one k-point, with the atoms relaxed from where r²SCAN left them after a search in PBEsol, and also from where the other hybrid did, and corrected for its size", "program": "Our DFT code, after the semilocal runs in VASP 6.6.1, with our own scripts for the search, the relaxations and the size correction", "known_error": "As it's run here, against 9 measured levels of interstitials (all in Si or Ge), this method was 0.23 eV off on average, or 20% of the gap (54% at worst), and mostly too high, where guessing mid-gap is 26% off. Any that it didn't find in the gap (2) count as at its edge. That missed our pass mark, since it lacked over a fifth of the levels. It gave no value for 1 more. The tests of the method as it's run here weren't blind: the calculation, and our rules for which values count, were refined after results on those cases had been seen, though nothing was fitted to them."}, "values": {"stable_charges": null, "transition_levels": null}}}, "explaining_quantities": {"about": "These are for the first supercell, and the charges that came out stable, except those whose energy is only an estimate. Each functional relaxes from the last one's structure, and stops once it's predicted to gain under 8 meV more (16 in r²SCAN, after its first step), so distances may be a few hundredths of an Å off its own minimum, or still the last one's. One k-point can split bonds that should be equal, by as much as 6% for a soft centre in a narrow gap, and so a splitting of that size doesn't show a real distortion. A guest's move off its site may be false too. Orbitals are Kohn–Sham ones at the supercell's one k-point, which misses the band edges, and count from that functional's own valence-band top with no correction for the cell's charge, so they aren't transition levels. The nearest atoms needn't all be bonded.", "host_band_edges_on_r²SCAN's_structure_with_the_mean_potentials_aligned": {"r²SCAN": {"valence_band_top_eV": 0.0, "conduction_band_bottom_eV": 2.14}, "HSE06": {"valence_band_top_eV": -0.37, "conduction_band_bottom_eV": 2.69}}, "r²SCAN": {"moments_and_shares": "within VASP's atomic spheres", "by_charge": {"+4": {"is_settled": false, "nearest_atoms_Å": {"O": [1.8, 1.8, 1.8, 1.8]}, "largest_move_of_a_host_atom_Å": 1.02, "the_cell's_moment_μB": 4, "moment_on_the_guest_μB": 3.0, "highest_filled_orbital": {"eV": -0.55, "percent_on_the_guest": 4}, "lowest_empty_orbital": {"eV": 0.24, "percent_on_the_guest": 49}}, "+3": {"is_settled": false, "nearest_atoms_Å": {"O": [1.82, 1.81, 1.81, 1.82]}, "largest_move_of_a_host_atom_Å": 0.99, "the_cell's_moment_μB": 3, "moment_on_the_guest_μB": 2.68, "highest_filled_orbital": {"eV": 0.11, "percent_on_the_guest": 50}, "lowest_empty_orbital": {"percent_on_the_guest": 77}}, "+2": {"is_settled": false, "nearest_atoms_Å": {"O": [1.87, 1.87, 1.87, 1.87]}, "largest_move_of_a_host_atom_Å": 0.92, "the_cell's_moment_μB": 2, "moment_on_the_guest_μB": 1.99, "highest_filled_orbital": {"eV": 0.98, "percent_on_the_guest": 73}, "lowest_empty_orbital": {"eV": 2.14, "percent_on_the_guest": 2}}, "+1": {"is_settled": false, "nearest_atoms_Å": {"O": [1.88, 1.88, 1.94, 1.94]}, "largest_move_of_a_host_atom_Å": 0.8, "the_cell's_moment_μB": 1, "moment_on_the_guest_μB": 1.25, "highest_filled_orbital": {"percent_on_the_guest": 83}, "lowest_empty_orbital": {"eV": 2.21, "percent_on_the_guest": 3}}, "0": {"is_settled": false, "nearest_atoms_Å": {"O": [1.94, 1.94, 1.94, 1.94]}, "largest_move_of_a_host_atom_Å": 0.7, "the_cell's_moment_μB": 0, "highest_filled_orbital": {"eV": 1.58, "percent_on_the_guest": 80}, "lowest_empty_orbital": {"eV": 2.3, "percent_on_the_guest": 8}}}}, "HSE06": {"moments_and_shares": "Hirshfeld's and Voronoi's, in our DFT code", "by_charge": {"+4": {"is_settled": false, "nearest_atoms_Å": {"O": [1.79, 1.79, 1.79, 1.79]}, "largest_move_of_a_host_atom_Å": 1.08, "the_cell's_moment_μB": 4, "moment_on_the_guest_μB": 3.13, "highest_filled_orbital": {"eV": -0.59, "percent_on_the_guest": 2}, "lowest_empty_orbital": {"eV": 0.94, "percent_on_the_guest": 48}}, "+3": {"is_settled": false, "nearest_atoms_Å": {"O": [1.81, 1.81, 1.81, 1.81]}, "largest_move_of_a_host_atom_Å": 1.11, "the_cell's_moment_μB": 3, "moment_on_the_guest_μB": 2.69, "highest_filled_orbital": {"eV": -0.21, "percent_on_the_guest": 29}, "lowest_empty_orbital": {"eV": 2.83, "percent_on_the_guest": 43}}, "+2": {"is_settled": false, "nearest_atoms_Å": {"O": [1.87, 1.87, 1.87, 1.87]}, "largest_move_of_a_host_atom_Å": 0.98, "the_cell's_moment_μB": 2, "moment_on_the_guest_μB": 1.91, "highest_filled_orbital": {"eV": 0.4, "percent_on_the_guest": 50}, "lowest_empty_orbital": {"eV": 3.15, "percent_on_the_guest": 1}}, "+1": {"is_settled": false, "nearest_atoms_Å": {"O": [1.97, 1.97, 2.02, 2.02]}, "largest_move_of_a_host_atom_Å": 0.93, "the_cell's_moment_μB": 3, "moment_on_the_guest_μB": 3.15, "highest_filled_orbital": {"eV": 1.59, "percent_on_the_guest": 42}, "lowest_empty_orbital": {"eV": 3.24, "percent_on_the_guest": 1}}, "0": {"is_settled": false, "nearest_atoms_Å": {"O": [2.01, 2.01, 2.01, 2.02]}, "largest_move_of_a_host_atom_Å": 0.79, "the_cell's_moment_μB": 2, "moment_on_the_guest_μB": 2.87, "highest_filled_orbital": {"eV": 2.18, "percent_on_the_guest": 18}, "lowest_empty_orbital": {"eV": 3.3, "percent_on_the_guest": 1}}}}, "DD-RSH-CAM": {"moments_and_shares": "Hirshfeld's and Voronoi's, in our DFT code", "by_charge": {"+3": {"is_settled": false, "nearest_atoms_Å": {"O": [1.89, 1.89, 1.9, 1.9]}, "largest_move_of_a_host_atom_Å": 1.22, "the_cell's_moment_μB": 5, "moment_on_the_guest_μB": 4.25, "highest_filled_orbital": {"eV": -0.58, "percent_on_the_guest": 1}, "lowest_empty_orbital": {"eV": 2.85, "percent_on_the_guest": 55}}, "+2": {"is_settled": false, "nearest_atoms_Å": {"O": [1.93, 1.93, 1.93, 1.94]}, "largest_move_of_a_host_atom_Å": 1.12, "the_cell's_moment_μB": 4, "moment_on_the_guest_μB": 3.69, "highest_filled_orbital": {"eV": 0.6, "percent_on_the_guest": 53}, "lowest_empty_orbital": {"eV": 3.72, "percent_on_the_guest": 3}}, "+1": {"is_settled": false, "nearest_atoms_Å": {"O": [1.93, 1.93, 1.96, 1.96]}, "largest_move_of_a_host_atom_Å": 1.13, "the_cell's_moment_μB": 3, "moment_on_the_guest_μB": 3.66, "highest_filled_orbital": {"eV": 1.15, "percent_on_the_guest": 3}, "lowest_empty_orbital": {"eV": 3.91, "percent_on_the_guest": 2}}, "0": {"is_settled": false, "nearest_atoms_Å": {"O": [1.98, 1.99, 2.02, 2.04]}, "largest_move_of_a_host_atom_Å": 0.88, "the_cell's_moment_μB": 2, "moment_on_the_guest_μB": 3.34, "highest_filled_orbital": {"eV": 2.32, "percent_on_the_guest": 24}, "lowest_empty_orbital": {"eV": 3.93, "percent_on_the_guest": 1}}}}}, "structure": {"host": {"relaxed_in": "r²SCAN", "relaxed_by": "our DFT code", "cell": {"a": 3.842, "c": 4.483}, "sites": [["Pb", "1a", 0, 0, 0], ["Ti", "1b", 0.5, 0.5, 0.4515], ["O", "1b", 0.5, 0.5, 0.8398], ["O", "2c", 0.5, 0, 0.3487]], "starting_structure": "a measured one from the Crystallography Open Database"}, "defect_in_r²SCAN": {"supercell_vectors_Å": [[7.685, -3.842, 4.483], [3.842, 7.685, -4.483], [-3.842, 7.685, 4.483]], "the_16_nearest_atoms_from_the_guest_by_charge_Å": {"+4, not settled": [["O", 1.8, 0.0, -0.03], ["O", 0.0, 1.8, -0.02], ["O", 0.0, -1.8, -0.05], ["O", -1.8, 0.0, -0.04], ["Pb", -0.06, 0.01, -2.79], ["Ti", 2.02, -2.03, 0.3], ["Pb", -0.01, -0.04, 2.88], ["Ti", -2.04, 2.01, 0.34], ["Ti", 2.03, 2.02, 0.37], ["Ti", -2.03, -2.02, 0.34], ["O", 2.0, 1.97, 2.13], ["O", 2.01, -2.05, 2.06], ["O", -2.02, 2.01, 2.09], ["O", -2.01, -2.03, 2.09], ["O", 1.88, -1.88, -2.48], ["O", 1.88, 1.9, -2.48]], "+3, not settled": [["O", 1.82, 0.01, 0.0], ["O", 0.0, 1.81, 0.01], ["O", 0.0, -1.81, 0.0], ["O", -1.82, 0.0, 0.01], ["Pb", -0.02, 0.04, -2.7], ["Ti", 2.01, -2.01, 0.37], ["Ti", -2.01, -2.0, 0.38], ["Ti", 2.01, 2.01, 0.42], ["Ti", -2.02, 2.0, 0.4], ["Pb", -0.02, -0.04, 2.97], ["O", 1.97, 1.95, 2.18], ["O", -2.0, 2.0, 2.15], ["O", 2.0, -2.03, 2.13], ["O", -1.99, -2.02, 2.14], ["O", 1.89, -1.88, -2.45], ["O", -1.87, -1.86, -2.48]], "+2, not settled": [["O", 0.0, 1.87, -0.05], ["O", 1.87, 0.02, -0.06], ["O", -1.87, 0.02, -0.04], ["O", 0.0, -1.87, -0.04], ["Pb", -0.01, 0.09, -2.67], ["Ti", 1.97, -1.95, 0.33], ["Ti", -1.97, -1.95, 0.32], ["Ti", -1.97, 1.99, 0.35], ["Ti", 1.98, 1.99, 0.37], ["Pb", -0.01, -0.01, 2.92], ["O", 1.96, 1.95, 2.13], ["O", -1.98, -1.99, 2.08], ["O", 1.99, -1.98, 2.09], ["O", -1.97, 2.0, 2.1], ["O", -1.85, -1.83, -2.52], ["O", 1.89, -1.86, -2.5]], "+1, not settled": [["O", 1.88, 0.02, -0.08], ["O", -1.88, 0.01, -0.06], ["O", 0.0, -1.94, -0.11], ["O", 0.01, 1.94, -0.11], ["Pb", 0.0, 0.03, -2.59], ["Ti", 1.93, -1.94, 0.31], ["Ti", -1.93, -1.95, 0.3], ["Ti", -1.92, 1.96, 0.31], ["Ti", 1.94, 1.96, 0.34], ["Pb", -0.01, -0.01, 2.83], ["O", 1.94, 1.95, 2.11], ["O", -1.96, -1.99, 2.06], ["O", -1.95, 1.99, 2.07], ["O", 1.98, -1.99, 2.07], ["O", -1.83, -1.83, -2.57], ["O", 1.87, -1.85, -2.56]], "0, not settled": [["O", 0.0, -1.93, -0.15], ["O", -1.93, 0.01, -0.15], ["O", 1.93, 0.01, -0.18], ["O", 0.01, 1.93, -0.16], ["Pb", 0.0, 0.02, -2.54], ["Pb", -0.01, -0.01, 2.71], ["Ti", 1.91, -1.9, 0.28], ["Ti", -1.92, -1.91, 0.27], ["Ti", -1.91, 1.92, 0.28], ["Ti", 1.92, 1.92, 0.31], ["O", 1.94, 1.94, 2.07], ["O", -1.96, -1.98, 2.03], ["O", -1.96, 1.98, 2.05], ["O", 1.98, -1.97, 2.05], ["O", -1.84, -1.83, -2.62], ["O", 1.87, -1.86, -2.61]]}}}, "notes": {"on all the methods": ["Charges from +4 to 0 were calculated, in a supercell of 60 atoms whose images lie 9.7 Å apart. There, at one mean-value k-point, away from Γ, VASP relaxed 32 defect structures with PBEsol, and then, with r²SCAN, the best at each charge that the defect held. A relaxation stops, often at its first step in the second functional, once it is predicted to gain under 4 meV more in the first or 8 meV in the second (16 after its first step), and that gain is counted. One that runs out of steps may have up to 50 meV left. The size correction (after Kumagai and Oba) uses a static permittivity of 17 to 52 by axis.", "Only its likeliest places were calculated, so a lower one may have been missed.", "A guest that takes a host atom's site, and leaves that atom between the others, can count as this defect too, but the search often misses such forms. The values aren't compared with those of the two as separate defects, which may cost less.", "Only the nearest neighbours are listed, so longer bonds may be left out.", "Every value leaves out spin–orbit coupling, which in r²SCAN narrows the host's gap by 0.02 eV (1%).", "The host was relaxed with its symmetry kept. On a coarser k-mesh that both codes took, VASP's gap with the supercell's PAW files differs from our DFT code's in HSE06 by −0.065 eV (−2.1%), and in DD-RSH-CAM by −0.062 eV (−1.7%). The conduction-band bottom is set by our DFT code's gap, so depths below it from VASP's cells would change by as much against VASP's own.", "DD-RSH-CAM's share of exact exchange comes from the electronic permittivity in r²SCAN, and wasn't made self-consistent. Fitted to the screening in the random-phase approximation on r²SCAN's bands, its inverse range is 1.40 Å⁻¹.", "The search can miss a lower structure. In the quickest 59 settled defects of a random sample, twelve further random starting structures at each charge that they held lowered the least energy at some Fermi level by over 0.1 eV in 8, in r²SCAN's first supercell, and by up to 1.3 eV (26% of that gap). This record's search had no such random structures.", "To scale any error here, 0.1 eV is 3.3% of this crystal's gap in HSE06. The tests and other runs of ours that the methods' notes cite mostly used earlier builds of the programs."], "on r²SCAN": ["At a charge of 0, HSE06's search found another spin lower, by up to 0.35 eV. That may not have been run or counted in r²SCAN, so its energy there may be too high, and a level wrong or missing.", "The band edges are HSE06's, by our DFT code, 3.1 eV apart, with the top placed by VASP. Aligned by the mean electrostatic potential, HSE06's valence-band top lies 0.37 eV below r²SCAN's, and its conduction-band bottom 0.55 eV above r²SCAN's, whose gap is 2.14 eV with the supercell's settings. Unless it is said below, a deep level stays put while those edges move, so its depth changes by that edge's shift.", "The defect's levels aren't settled, since at a charge of +2 a run didn't finish or didn't settle.", "The study goes on without counting those runs of the defect, so none of the numbers below is settled.", "At a charge of +2, with two unpaired electrons and 90% of the atoms' spin on one Fe, it has 4 O at 1.87 Å, and one Pb atom has moved 0.9 Å away from it. At a charge of +1, with one unpaired electron and 75% of the atoms' spin on one Fe, it has 4 O at 1.88 to 1.94 Å, and one Pb atom has moved 0.8 Å away from it. At a charge of +3, with three unpaired electrons and 89% of the atoms' spin on one Fe, it has 4 O at 1.82 Å, and one Pb atom has moved 1.0 Å away from it. At a charge of +4, with four unpaired electrons and 78% of the atoms' spin on one Fe, it has 4 O at 1.80 Å, and one Pb atom has moved 1.0 Å away from it. At a charge of 0, it has 4 O at 1.94 Å.", "Formation energy, not settled: 1.35 eV with the Fermi level in mid-gap (−3.27 eV at the valence-band top and 3.02 eV at the conduction-band bottom), under the conditions of growth that favour the defect most, with a chemical potential, counted from the element at 0 K, of −0.26 eV for Fe, in equilibrium with elemental Pb, solid Fe₃O₄ from the Materials Project and solid PbTi₃O₇ from the Materials Project. Where the energy is below zero, the defect would form until it had moved the Fermi level.", "At a charge of +3 the defect can capture an electron from the conduction-band bottom, which frees 1.76 eV. Its luminescence isn't settled, since its levels aren't, so these numbers are only for information. The atoms then move, by 1.8 amu^½ Å in mass-weighted distance, and give 0.64 eV to phonons, so the emission peaks at 1.13 eV. Of that relaxation, 0.25 eV is the correction for the cell's size, mostly for the ions' polarisation beyond it. The motion and its forces are only those within the cell. By the forces that set off that motion, the phonons' mean energy is 63 meV, and so the Huang–Rhys factor is 10. That makes the band 0.47 eV wide at half its height in the cold, and 0.52 eV at 300 K. The two states' parabolas cross 0.50 eV up, which is the classical barrier to capture without light. Any error in HSE06's gap passes into these energies.", "At a charge of +2 at least one starting structure didn't settle, or moved atoms too far out for this cell, and is left out. Where Fe has a partly filled d or f shell, its levels are less sure, since r²SCAN misplaces such a shell. No run was made at a negative charge, since the search stops where PBEsol shows no level of the defect's own for more electrons, so such a state isn't ruled out. That near the valence-band top, and at so high a charge, (+4/+3) may not lie in the gap at all, given the error of the correction for the cell's size.", "The chemical potentials rest on energies at 0 K in r²SCAN, by our DFT code, of the elements, the host and any competing phases, each relaxed within its symmetry and searched for lower magnetic states in small cells. Those phases were picked from lists of known and predicted crystals by earlier calculations and learned potentials' estimates, so one may have been missed. Unmeasured cells that seem to be only the host with a little of the guest weren't counted."], "on HSE06": ["The defect's levels aren't settled, since at a charge of +2 a run didn't finish or didn't settle. The study goes on without counting those runs of the defect, so none of the numbers below is settled.", "Our DFT code then relaxed the perfect cell and ten of the defect's structures in HSE06, on the same lattice. The perfect cell's atoms moved by up to 0.04 Å, which gained 0.22 eV, and the defect's structures were given the same moves beforehand. The valence-band top and the gap of 3.12 eV are HSE06's by our DFT code for the crystal's own cell, whose atoms were relaxed likewise, but on a k-mesh and with its symmetry kept. That widened the gap by 0.06 eV.", "At each structure's end our DFT code searched for a lower electronic state, with the net spin free. The atoms were held in that search, so it can miss a state that is lower only once they have moved. At a charge of 0 the state that counts is that search's, with two unpaired electrons, and lies 0.35 eV below the state with no net spin from which the search began, which is part of its gain on relaxing.", "At a charge of +3 the defect was also relaxed from the structure and spin that it has in DD-RSH-CAM, which gave no clearly lower state that it holds tightly. At a charge of +2 the defect was also relaxed from the structure and spin that it has in DD-RSH-CAM, which gave no clearly lower state that it holds tightly. At a charge of +1 the defect was also relaxed from the structure and spin that it has in DD-RSH-CAM, which gave the state that counts, whose gain on relaxing is from there. At a charge of 0 the defect was also relaxed from the structure and spin that it has in DD-RSH-CAM, which gave no clearly lower state that it holds tightly.", "At a charge of +2, with two unpaired electrons and 92% of the atoms' spin on one Fe, it has 4 O at 1.87 Å, and one Pb atom has moved 1.0 Å away from it. At a charge of +3, with three unpaired electrons and 88% of the atoms' spin on one Fe, it has 4 O at 1.81 Å, and one Pb atom has moved 1.1 Å away from it. At a charge of +1, with three unpaired electrons and 79% of the atoms' spin on one Fe, it has 4 O at 1.97 to 2.02 Å, and one Pb atom has moved 0.9 Å away from it. At a charge of +4, with four unpaired electrons and 78% of the atoms' spin on one Fe, it has 4 O at 1.79 Å, and one Pb atom has moved 1.1 Å away from it. At a charge of 0, with two unpaired electrons and 67% of the atoms' spin on one Fe, it has 4 O at 2.01 Å, and one Pb atom has moved 0.8 Å away from it.", "The defect's own relaxation in HSE06 gained 0.06 eV at +4, 0.07 eV at +3, 0.05 eV at +2, 0.17 eV at +1 and 0.40 eV at 0.", "At a charge of +3 the defect can capture an electron from the conduction-band bottom, which frees 1.72 eV. Its luminescence isn't settled, since its levels aren't, so these numbers are only for information. The atoms then move, by 2.4 amu^½ Å in mass-weighted distance, and give 0.77 eV to phonons, so the emission peaks at 0.95 eV. Of that relaxation, 0.29 eV is the correction for the cell's size, mostly for the ions' polarisation beyond it. The motion and its forces are only those within the cell. By the forces that set off that motion, the phonons' mean energy is 72 meV, and so the Huang–Rhys factor is 11. That makes the band 0.55 eV wide at half its height in the cold, and 0.59 eV at 300 K. The two states' parabolas cross 0.30 eV up, which is the classical barrier to capture without light. Any error in HSE06's gap passes into these energies.", "At a charge of +2 at least one starting structure didn't settle, or moved atoms too far out for this cell, and is left out. Where Fe has a partly filled d or f shell, its levels are less sure, since its starting structures and spins come from semilocal functionals, and a hybrid too can misplace such a shell. No run was made at a negative charge, since the search stops where PBEsol shows no level of the defect's own for more electrons, so such a state isn't ruled out. That near the valence-band top, and at so high a charge, (+4/+3) may not lie in the gap at all, given the error of the correction for the cell's size."], "on DD-RSH-CAM": ["The defect's levels aren't settled, since at a charge of +2 a run didn't finish or didn't settle. The study goes on without counting those runs of the defect, so none of the numbers below is settled.", "Our DFT code then relaxed the perfect cell and ten of the defect's structures in DD-RSH-CAM, on the same lattice. The perfect cell's atoms moved by up to 0.05 Å, which gained 0.43 eV, and the defect's structures were given the same moves beforehand. The valence-band top and the gap of 3.86 eV are DD-RSH-CAM's by our DFT code for the crystal's own cell, whose atoms were relaxed likewise, but on a k-mesh and with its symmetry kept. That widened the gap by 0.10 eV. DD-RSH-CAM's share of exact exchange falls from 100% at short range to 17% at long range, which is the inverse of the crystal's electronic permittivity, and is half way between at 0.3 Å. Where a band edge is made of d levels whose shell isn't full, DD-RSH-CAM's gap can be far too wide: by 1 to 3 eV in the monoxides from MnO to NiO (Liu et al., 2020, J. Phys.: Condens. Matter 32, 015502). In our tests it is 0.7 eV too wide in TiO₂, whose shell is empty, and in LiCoO₂, whose cobalt has no moment, it is 6.5 eV where HSE06 gives 4.2.", "At each structure's end our DFT code searched for a lower electronic state, with the net spin free. The atoms were held in that search, so it can miss a state that is lower only once they have moved. At a charge of +3 the state that counts is that search's, with five unpaired electrons, and lies 0.54 eV below the state with three unpaired electrons from which the search began, which is part of its gain on relaxing. At a charge of +2 the state that counts is that search's, with four unpaired electrons, and lies 0.89 eV below the state with two unpaired electrons from which the search began, which is part of its gain on relaxing. At a charge of +1 the state that counts is that search's, with three unpaired electrons, and lies 1.60 eV below the state with one unpaired electron from which the search began, which is part of its gain on relaxing. At a charge of 0 the state that counts is that search's, with two unpaired electrons, and lies 2.32 eV below the state with no net spin from which the search began, which is part of its gain on relaxing.", "At a charge of +3 the defect was also relaxed from the structure and spin that it has in HSE06, which gave no clearly lower state that it holds tightly. At a charge of +2 the defect was also relaxed from the structure and spin that it has in HSE06, which gave no clearly lower state that it holds tightly. At a charge of +1 the defect was also relaxed from the structure and spin that it has in HSE06, which gave no clearly lower state that it holds tightly. At a charge of 0 the defect was also relaxed from the structure and spin that it has in HSE06, which gave no clearly lower state that it holds tightly.", "That puts (+4/+3) 2.78 eV, (+3/+2) 1.76 eV, (+2/+1) 0.91 eV and (+1/0) 0.48 eV below HSE06's conduction-band bottom.", "At a charge of +2, with four unpaired electrons and 87% of the atoms' spin on one Fe, it has 4 O at 1.93 Å, and one Pb atom has moved 1.1 Å away from it. At a charge of +3, with five unpaired electrons and 85% of the atoms' spin on one Fe, it has 4 O at 1.90 Å, and one Pb atom has moved 1.2 Å away from it. At a charge of +1, with three unpaired electrons and 72% of the atoms' spin on one Fe, it has 4 O at 1.93 to 1.96 Å, and one Pb atom has moved 1.1 Å away from it. At a charge of 0, with two unpaired electrons and 66% of the atoms' spin on one Fe, it has 4 O at 1.98 to 2.04 Å, and one Pb atom has moved 0.9 Å away from it.", "The defect's own relaxation in DD-RSH-CAM gained 0.13 eV at +4, 0.69 eV at +3, 0.98 eV at +2, 1.77 eV at +1 and 2.53 eV at 0.", "At a charge of +3 the defect can capture an electron from the conduction-band bottom, which frees 2.35 eV. Its luminescence isn't settled, since its levels aren't, so these numbers are only for information. The atoms then move, by 2.2 amu^½ Å in mass-weighted distance, and give 0.61 eV to phonons, so the emission peaks at 1.75 eV. Of that relaxation, 0.29 eV is the correction for the cell's size, mostly for the ions' polarisation beyond it. The motion and its forces are only those within the cell. By the forces that set off that motion, the phonons' mean energy is 66 meV, and so the Huang–Rhys factor is 9.2. That makes the band 0.47 eV wide at half its height in the cold, and 0.51 eV at 300 K. The two states' parabolas cross 1.3 eV up, which is the classical barrier to capture without light. Any error in DD-RSH-CAM's gap passes into these energies.", "At a charge of +2 at least one starting structure didn't settle, or moved atoms too far out for this cell, and is left out. Where Fe has a partly filled d or f shell, its levels are less sure, since its starting structures and spins come from semilocal functionals, and a hybrid too can misplace such a shell. No run was made at a negative charge, since the search stops where PBEsol shows no level of the defect's own for more electrons, so such a state isn't ruled out."]}, "run_times": ["HSE06 single point, with a search for lower states, in our DFT code, 2 runs (60 to 61 atoms): 646 to 735 s each on 8 vCPUs (Intel Xeon).", "HSE06 relaxation, with a search for lower states, in our DFT code, 11 runs (60 to 61 atoms): 222 to 2,870 s each on 8 vCPUs (AMD EPYC, Intel Xeon).", "HSE06 band edges of the host in our DFT code (5 atoms): 8 s on 16 vCPUs (AMD EPYC).", "HSE06 relaxation of the host's own cell in our DFT code (5 atoms): 46 s on 8 vCPUs (Intel Xeon).", "HSE06 band edges of the host in our DFT code (5 atoms): 23 s on 8 vCPUs (Intel Xeon).", "DD-RSH-CAM single point, with a search for lower states, in our DFT code, 2 runs (60 to 61 atoms): 418 to 448 s each on 8 vCPUs (AMD EPYC).", "DD-RSH-CAM relaxation, with a search for lower states, in our DFT code, 11 runs (60 to 61 atoms): 459 to 10,284 s each on 8 vCPUs (AMD EPYC, Intel Xeon).", "DD-RSH-CAM band edges of the host in our DFT code (5 atoms): 13 s on 16 vCPUs (AMD EPYC).", "DD-RSH-CAM relaxation of the host's own cell in our DFT code (5 atoms): 74 s on 8 vCPUs (Intel Xeon).", "DD-RSH-CAM band edges of the host in our DFT code (5 atoms): 29 s on 8 vCPUs (AMD EPYC)."]}